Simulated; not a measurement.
{"formula": "TeSe", "space_group": "P2_12_12_1", "property": "orbital make-up of the electronic states", "method": {"name": "r²SCAN+rVV10, with Löwdin's projections of the states", "program": "our DFT code", "known_error": "In our tests on 61 crystals, our DFT code and VASP agreed within 0.05 eV on a centre and 1 point on a share nine times in ten, but another choice of orbitals often changes a share by 10 to 60% of itself, and typically moves a centre by 0.1 eV, or by 0.3 for an early metal's d and 0.7 for a metal's p."}, "notes": ["Our DFT code projects the states on free atoms' orbitals, made orthogonal by Löwdin's method, and our own script averages over energy, so counts and shares are approximate.", "A shell's centre is the mean energy of the middle 80% of its filled states, over all its element's atoms, and its marks are the means around their 10% and 90% points. Its count includes its share of the bonds, so a formally empty shell has one too.", "Energies are from the valence-band top, and states are counted down to −17 eV. A shell may have gaps between its marks, so its centre is a mean and needn't be a level. Weight in a distant band can pull a mark far out, and the centre too.", "The shares of the highest filled and the lowest empty state are means over any states that are degenerate with them. Those within 0.3 eV can differ, since a flatter band nearby can outweigh that state.", "The rest of the states lies in shells that aren't named, such as most elements' outer s, or in no orbital, as between the atoms.", "These states are calculated without spin–orbit coupling, which would split Se 4p and Te 5p.", "The remaining notes are on the crystal's structure and ground state.", "Without spin–orbit coupling, a narrow gap in r²SCAN+rVV10 of a compound of Sb, Te, Hg or Tl can be too wide as well as too narrow."], "structure": {"cell": {"a": 6.695, "b": 7.568, "c": 11.015}, "sites": [["Te", "4a", 0.2242, 0.0316, 0.396], ["Te", "4a", 0.2333, 0.6391, 0.1926], ["Se", "4a", 0.0915, 0.5733, 0.5513], ["Se", "4a", 0.1206, 0.0679, 0.6167]], "relaxed_in": "r²SCAN+rVV10", "starting_structure": "a calculated one from the Alexandria database"}, "values": {"filled_shells": {"Te 5s": {"electrons_per_atom": 1.9, "centre_eV": -11.15, "lower_mark_eV": -14.6, "upper_mark_eV": -6.4}, "Te 5p": {"electrons_per_atom": 3.8, "centre_eV": -2.98, "lower_mark_eV": -7.2, "upper_mark_eV": -0.6}, "Se 4p": {"electrons_per_atom": 4.3, "centre_eV": -2.94, "lower_mark_eV": -6.5, "upper_mark_eV": -0.8}}, "shares_within_0.3_eV_of_the_valence_band_top_percent": {"Te 5p": 55, "Se 4p": 40, "Te 5s": 2, "the rest": 3}, "shares_within_0.3_eV_of_the_conduction_band_bottom_percent": {"Te 5p": 52, "Se 4p": 35, "Te 5s": 2, "the rest": 10}, "shares_of_the_highest_filled_state_percent": {"Te 5p": 57, "Se 4p": 38, "Te 5s": 2, "the rest": 3}, "shares_of_the_lowest_empty_state_percent": {"Te 5p": 56, "Se 4p": 32, "Te 5s": 2, "the rest": 11}}, "ground_state": {"method": "r²SCAN+rVV10", "program": "our DFT code", "energy_above_hull_meV_per_atom": 83, "magnetic_order": "none"}, "notes_on_the_results": {"notes": ["The remaining notes are on the crystal's structure and ground state.", "Another structure of this formula, one from the Materials Project in space group P1, lies 81 meV per atom below the crystal."]}, "run_times": {"this_property": ["Our DFT code, r²SCAN+rVV10 single point with density of states (16 atoms, 60 k-points, 360-point k-mesh for the density of states): 2.0 min on 16 vCPUs (AMD EPYC)."]}}